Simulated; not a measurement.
{"formula": "K2SnCl6", "space_group": "P4/mnc", "property": "orbital make-up of the electronic states", "method": {"name": "r²SCAN+rVV10, with Löwdin's projections of the states", "program": "our DFT code", "known_error": "In our tests on 61 crystals, our DFT code and VASP agreed within 0.05 eV on a centre and 1 point on a share nine times in ten, but another choice of orbitals often changes a share by 10 to 60% of itself, and typically moves a centre by 0.1 eV, or by 0.3 for an early metal's d and 0.7 for a metal's p."}, "notes": ["Our DFT code projects the states on free atoms' orbitals, made orthogonal by Löwdin's method, and our own script averages over energy, so counts and shares are approximate.", "A shell's centre is the mean energy of the middle 80% of its filled states, over all its element's atoms, and its marks are the means around their 10% and 90% points. Its count includes its share of the bonds, so a formally empty shell has one too.", "Energies are from the valence-band top, and states are counted down to −17 eV. A shell may have gaps between its marks, so its centre is a mean and needn't be a level. Weight in a distant band can pull a mark far out, and the centre too.", "The shares of the highest filled and the lowest empty state are means over any states that are degenerate with them. Those within 0.3 eV can differ, since a flatter band nearby can outweigh that state.", "The rest of the states lies in shells that aren't named, such as most elements' outer s, or in no orbital, as between the atoms. Most metals' empty p shells aren't projected on, so their neighbours' counts and shares take in part of that weight.", "These states are calculated without spin–orbit coupling, which would split Sn 5p.", "The remaining notes are on the crystal's structure and ground state.", "The gap of a halide in r²SCAN+rVV10 is typically 25 to 35% too narrow, by our tests."], "structure": {"cell": {"a": 6.876, "c": 10.22}, "sites": [["K", "4d", 0, 0.5, 0.25], ["Sn", "2a", 0, 0, 0], ["Cl", "4e", 0, 0, 0.24], ["Cl", "8h", 0.2028, 0.2907, 0]], "relaxed_in": "r²SCAN+rVV10", "starting_structure": "a measured one from the Crystallography Open Database"}, "values": {"filled_shells": {"K 3p": {"electrons_per_atom": 6.0, "centre_eV": -11.3, "lower_mark_eV": -11.4, "upper_mark_eV": -11.3}, "Sn 5s": {"electrons_per_atom": 1.0, "centre_eV": -7.57, "lower_mark_eV": -14.5, "upper_mark_eV": -5.9}, "Sn 5p": {"electrons_per_atom": 1.8, "centre_eV": null, "lower_mark_eV": null, "upper_mark_eV": -2.8}, "Cl 3p": {"electrons_per_atom": 5.5, "centre_eV": -1.23, "lower_mark_eV": -3.2, "upper_mark_eV": -0.3}}, "shares_within_0.3_eV_of_the_valence_band_top_percent": {"Cl 3p": 99, "the rest": 1}, "shares_within_0.3_eV_of_the_conduction_band_bottom_percent": {"Cl 3p": 47, "Sn 5s": 42, "the rest": 11}, "shares_of_the_highest_filled_state_percent": {"Cl 3p": 100}, "shares_of_the_lowest_empty_state_percent": {"Cl 3p": 45, "Sn 5s": 41, "the rest": 14}}, "ground_state": {"method": "r²SCAN+rVV10", "program": "our DFT code", "energy_above_hull_meV_per_atom": 0, "magnetic_order": "none"}, "notes_on_the_results": {"notes": ["Part of Sn 5p lies far down, among the s bands, which pull its lower mark down to −13.8 eV, and can pull its centre too, which comes out at −6.72 eV, so neither is given as a value.", "The highest energy at which K 3p holds most of the states is −11.24 eV, and the next band begins 4.95 eV above that."]}, "run_times": {"this_property": ["Our DFT code, r²SCAN+rVV10 single point with density of states (18 atoms, 48 k-points, 384-point k-mesh for the density of states): 22 s on 16 vCPUs (AMD EPYC)."]}}